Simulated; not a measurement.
{"formula": "CaBPO5", "space_group": "P3_121", "property": "elastic stiffness", "method": {"name": "r²SCAN, from the stresses under strains of about 1% with the atoms relaxed, at 0 K", "program": "dft", "known_error": "In our tests of r²SCAN on semiconductors and insulators without moments, the bulk modulus was typically 6% from the measured one (167 crystals), and the shear modulus 4%, mostly too high (57)."}, "notes": ["The constants are the independent ones, in Voigt's notation, with x along a and y in the plane of a and b.", "The first three moduli are a polycrystal's, as Hill's means of Reuss's and Voigt's bounds, and they give the sound speeds and the Debye temperature. The hydrostatic bulk modulus is a single crystal's, in the limit of zero pressure. The minimum conductivity is Cahill's estimate of what vibrations alone would carry in the same solid fully disordered, at high temperature, and isn't the crystal's.", "An elastically stable crystal can still have unstable vibrations.", "The remaining notes are on the crystal's structure and ground state.", "The gap in r²SCAN is typically 20 to 30% too narrow, by our tests."], "structure": {"cell": {"a": 6.623, "c": 6.723}, "sites": [["Ca", "3a", 0.3982, 0, "1/3"], ["B", "3a", 0.8977, 0, "1/3"], ["P", "3b", 0.4186, 0, "5/6"], ["O", "3b", 0.9521, 0, "5/6"], ["O", "6c", 0.1368, 0.6033, 0.3193], ["O", "6c", 0.158, 0.3502, 0.0403]], "relaxed_in": "r²SCAN", "starting_structure": "a calculated one from the Materials Project"}, "values": {"bulk_modulus_GPa": 107, "shear_modulus_GPa": 59.8, "young_modulus_GPa": 151, "poisson_ratio": 0.26, "elastically_stable": true, "elastic_constants_GPa": {"C11": 199, "C12": 77.1, "C13": 45.1, "C33": 230, "C44": 47.0, "C14": -2.9}, "density_g_per_cm3": 3.16, "hydrostatic_bulk_modulus_GPa": 107, "bulk_modulus_bounds_GPa": [107, 107], "shear_modulus_bounds_GPa": [57.9, 61.7], "universal_anisotropy_index": 0.33, "bulk_over_shear_modulus": 1.79, "young_moduli_along_x_y_z_GPa": [165, 165, 215], "linear_compressibilities_along_x_y_z_per_TPa": [3.11, 3.11, 3.13], "longitudinal_sound_speed_km_per_s": 7.69, "transverse_sound_speed_km_per_s": 4.35, "mean_sound_speed_km_per_s": 4.84, "debye_temperature_K": 655, "minimum_lattice_thermal_conductivity_W_per_m_K": 1.9}, "measured": ["Measured: density 3.106 g/cm³ (hexagonal).", "Measured: density 3.15 g/cm³ (trigonal, X-ray density)."], "ground_state": {"method": "r²SCAN", "program": "dft", "energy_above_hull_meV_per_atom": 0, "magnetic_order": "none"}, "run_times": {"this_property": ["r²SCAN relaxation in a fixed cell for the elastic constants, 5 runs (24 atoms, 5×5×5 k-mesh): from 10 s (2 steps) to 36 s (7 steps) on 16 vCPUs (AMD EPYC), summing to 2.2 min."]}}